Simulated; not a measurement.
{"formula": "Ge2SiO6", "space_group": "C2/c", "property": "point defect", "of": {"defect": "Ge on Si's site"}, "method": {"name": "r²SCAN supercell at one k-point, searched from several starting structures in PBEsol, corrected for its size, and set against HSE06's band edges", "program": "VASP 6.6.1, with our DFT code for the band edges and the permittivity, and pydefect 0.10.1 for the correction"}, "notes": ["Charges from +2 to −2 were calculated, in a supercell of 72 atoms whose images lie 10.6 Å apart. There, at one mean-value k-point, away from Γ, VASP relaxed 14 defect structures with PBEsol, and then, with r²SCAN, the best at each charge that the defect held. A relaxation stops, often at its first step in the second functional, once it is predicted to gain under 4 meV more in the first or 8 meV in the second, and that gain is counted. One that runs out of steps may have up to 50 meV left. The size correction (after Kumagai and Oba) uses a static permittivity of 4.0 to 5.1 by axis.", "An electron that might trap itself beside it wasn't sought. Only the nearest neighbours are listed, so longer bonds may be left out. HSE06 often makes so wide a gap too narrow, by a few tenths of an eV or, in the widest, by over 2 eV, so levels may lie further from one edge or both than is given, and one just inside the true gap may be missed. The edges' error also passes into the formation energies of charged states, and of those with a shallow or localised carrier.", "The remaining notes are on the crystal's structure and ground state.", "The crystal's structure is within 0.1 Å of space group Ibam.", "The gap in r²SCAN is typically 20 to 30% too narrow, by our tests."], "caution": "Some of these results are doubtful; see the notes after them.", "structure": {"cell": {"a": 10.689, "b": 11.198, "c": 5.162, "beta": 118.77}, "sites": [["Ge", "8f", 0.2495, 0.0839, 0.378], ["Si", "4e", 0, 0.2509, 0.25], ["O", "8f", 0.0983, 0.3329, 0.537], ["O", "8f", 0.0989, 0.169, 0.1604], ["O", "8f", 0.2485, 0.0496, 0.7076]], "relaxed_in": "r²SCAN", "starting_structure": "a calculated one from the Alexandria database"}, "values": {"host_band_gap_eV": 5.9, "stable_charges": [0], "transition_levels": [], "formation_energy_with_fermi_level_at_valence_band_top_eV": {"0": 0.26}, "formation_energy_with_fermi_level_in_mid_gap_eV": 0.26, "growth_for_these_energies": {"favours_the_defect": "most", "chemical_potentials_from_elements_at_0_K_eV": {"Ge": -3.25, "Si": -6.86}, "in_equilibrium_with": ["the phases into which the crystal would decompose, in its place", "solid GeO₂ from the Materials Project", "solid SiO₂ from the Materials Project"]}}, "ground_state": {"method": "r²SCAN", "program": "our DFT code", "energy_above_hull_meV_per_atom": 76, "magnetic_order": "none"}, "notes_on_the_results": {"notes": ["Aligned by the mean electrostatic potential, HSE06's valence-band top lies 0.87 eV below r²SCAN's, and its conduction-band bottom 0.36 eV above r²SCAN's, whose gap is 4.68 eV with the supercell's settings. Unless it is said below, a deep level stays put while those edges move, so its depth changes by that edge's shift.", "At a charge of 0, it has 4 O at 1.76 Å, where Si had 4 O at 1.63 Å. At a charge of +1 the defect has the localised hole. 79% of its orbital is on one O, with 10% on another O nearby. The first O's 2 bonds to Ge, of 1.76 Å, lengthen by 0.10 Å.", "These energies put the crystal 76 meV per atom above its competing phases of other formulas, so it is taken as level with them, which narrows the chemical potentials' range or fixes them.", "The following capture's numbers are only for information, and aren't settled, since the energy of one of its two charges isn't. At a charge of +1 the defect can capture an electron from the conduction-band bottom, which frees 5.13 eV. The atoms then move, by 3.4 amu^½ Å in mass-weighted distance, and give 1.40 eV to phonons, so the emission peaks at 3.73 eV. Of that relaxation, 0.34 eV is the correction for the cell's size, mostly for the ions' polarisation beyond it. The motion and its forces are only those within the cell. By the forces that set off that motion, the phonons' mean energy is 62 meV, and so the Huang–Rhys factor is 23. That makes the band 0.69 eV wide at half its height in the cold, and 0.76 eV at 300 K. The two states' parabolas cross 2.5 eV up, which is the classical barrier to capture without light. Any error in HSE06's gap passes into these energies.", "A hole traps itself beside it by 0.77 eV, and in the perfect crystal by 0.78 eV, so the defect hardly binds it, and the energy and levels at a charge of +1 aren't counted.", "These numbers aren't settled, and are only for information. With the Fermi level at the valence-band top, the formation energy came out at −0.51 eV at a charge of +1. A localised carrier's energy is from an orbital of the distorted cell without it, and moves with its band edge from r²SCAN to HSE06. Counted from the valence-band top, the runs put the level (+1/0) at 0.77 eV.", "O₂ is taken as no richer than at 1000 K and 1 bar, and all else is at 0 K. No growth is in equilibrium with so unstable a crystal. Its own atoms' chemical potentials are on average 0.08 eV higher than those that are used, and one element's may be many times that, which would shift the formation energies, but not the levels."], "on_the_method": {"known_error": "This sort of defect wasn't checked systematically, but donors' levels deeper than 0.1 eV were 0.4 eV from measured ones on average, and anion vacancies' 0.6 eV; formation energies were 0.5 eV off for Schottky and Frenkel pairs, nearly all in halides, and a like calculation of neutral oxygen vacancies was 0.8 eV off."}}, "run_times": {"this_property": ["Our DFT code, r²SCAN single point, 2 runs (18 atoms): 11 s (45 k-points) and 33 s (144 k-points) on 4 vCPUs (Intel Xeon).", "Our DFT code, HSE06 single point with band energies (18 atoms, 18 k-points, bands at 1 k-point): 44 s on 16 vCPUs (AMD EPYC).", "Our DFT code, r²SCAN single point with band energies (18 atoms, 81 k-points, bands at 4 k-points): 22 s on 4 vCPUs (Intel Xeon Platinum 8488C).", "Our DFT code, r²SCAN DFPT Γ-point phonons, permittivity and Born charges with their ground state (18 atoms, 45 k-points, further k-points of its own for the field's response): 25 s on 16 vCPUs (AMD EPYC).", "pydefect, finite-size charge corrections, 14 runs: 3 to 5 s each on 4 vCPUs (AMD EPYC), summing to 47 s.", "Its runs, timed or not, include those on the perfect crystal, and any on an element, but not those behind its hull of competing phases."]}}